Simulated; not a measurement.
{"formula": "CaZn2Si2", "space_group": "P4/nmm", "property": "optical response and colour of a metal", "method": {"name": "r²SCAN", "program": "dft", "known_error": "In our tests on 21 metals, its reflectance near 633 nm missed the measured one by 4 percentage points in the median, but by 19 to 28 in copper, TiN and AuAl₂, and in an earlier test by 38 in VN."}, "notes": ["The spectrum is that of independent particles, without local fields or spin–orbit coupling. The free electrons' damping isn't calculated, but taken as 0.1 eV. The transitions between bands are smeared by 0.1 eV, and their lifetimes, which would smooth peaks and dips, are left out.", "A reflectance is a flat surface's at normal incidence, and the colour is that of its mirror reflection in daylight. They and ε are means over polarisations. The film is free-standing and has that mean ε, and the sunlight is AM1.5G. The sphere is far smaller than the wavelength, and a value for a range is a mean over photon energy. The dip is the lowest clear local minimum from 390 to 750 nm, and its place is only rough.", "The lowest plasmon is taken as the first energy at which ε₁ rises through zero with an ε₂ under 2, or under 5 if that zero is sharp. The strongest peak of energy loss can lie far higher. Over 8 eV ε₁ often grazes zero, so the plasmon can be many eV wide, and another zero could have counted. Its energy hasn't been tested against measurement."], "values": {"unscreened_plasma_energy_of_free_electrons_eV": 4.9, "least_unscreened_plasma_energy_over_polarisations_eV": 1.87, "polarisation_of_plasmon_and_onset": "across c", "lowest_plasmon_eV": 14.39, "interband_onset_eV": null, "reflectance_percent": {"450 nm": 57, "550 nm": 48, "633 nm": 46, "650 nm": 45}, "permittivity_at_633_nm": {"ε1": 16, "ε2": 16}, "dip_in_reflectance": {"wavelength_nm": 740, "reflectance_percent": 40}, "interband_ε2": {"0.5 eV": 25, "0.75 eV": 25, "1 eV": 13, "1.25 eV": 8.8, "1.5 eV": 8.1, "2 eV": 16, "3 eV": 25, "5 eV": 7.0}, "colour_CIELAB": {"L*": 75, "a*": 1, "b*": -8, "C*": 8}, "sunlight_absorbed_by_an_opaque_piece_percent": 46, "daylight_through_a_10_nm_film_percent": 20, "width_of_hyperbolic_range_eV": 0.38, "absorption_of_a_small_sphere_in_water_um2_per_um3": {"400 to 700 nm": 8.6, "700 to 1350 nm": 6.7}, "mean_interband_ε2_from_800_to_2500_nm": 16}, "structure": {"origin_choice": 2, "cell": {"a": 4.146, "c": 10.416}, "sites": [["Ca", "2c", 0.25, 0.25, 0.2493], ["Zn", "2a", 0.75, 0.25, 0], ["Zn", "2c", 0.25, 0.25, 0.6353], ["Si", "2b", 0.75, 0.25, 0.5], ["Si", "2c", 0.25, 0.25, 0.8633]], "relaxed_in": "r²SCAN", "starting_structure": "a calculated one from the Open Quantum Materials Database"}, "ground_state": {"method": "r²SCAN", "program": "dft", "energy_above_hull_meV_per_atom": 48, "magnetic_order": "none"}, "notes_on_the_results": {"notes": ["The free electrons' plasma energy is 4.90 eV (5.9 across c and 1.9 along c). The plasmon is given for light polarised across c, where the crystal conducts best. That polarisation's ε₁ first rises through zero at 1.57 eV, but with an ε₂ of 9.4 that is too damped to count as a plasmon. The lowest zero that is sharp, or has little loss, is the plasmon at 14.39 eV.", "Up to 8 eV, the mean ε₂ of the transitions between bands has local peaks of 32 at 0.6 eV and 29 at 2.7 eV. For light polarised across c, the ε₂ of the transitions between bands is already over 1 at 0.3 eV, the lowest energy that is looked at, so no onset is given. A clear window, in which it stays under 1 just above the plasmon, is looked for only where the plasmon lies under 5 eV.", "At 633 nm, by axis, ε is 7.5 + 14i across c and 32 + 19i along c. Depending on the polarisation, it reflects 42% across c and 53% along c, a contrast of 11 points.", "Between 0.5 and 5 eV, a small sphere of it in water absorbs with its most prominent peak at 1.52 eV, where its cross-section for each volume is 11 μm² per μm³ and ε is −1.7 + 9.6i for the polarisation that absorbs most. By 5 eV that cross-section has risen further, to 62. The sphere's plasmon needs ε₁ near −3.5 and a small ε₂.", "From 0.87 eV to 1.25 eV the crystal is hyperbolic: ε₁ is negative for one polarisation and positive for another, and in both larger in size than ε₂. The loss matters least at 0.92 eV, where ε is −34 + 23i across c and 11 + 7.3i along c. Its lower end is set by the positive ε₁, and just beyond it ε is 9.0 + 9.1i along c. Its upper end is set by the negative ε₁, and just beyond it ε is −12 + 12i across c.", "The remaining notes are on the crystal's structure and ground state.", "Another structure of this formula, one from the Materials Project in space group I4/mmm, lies 38 meV per atom below the crystal."]}, "run_times": {"this_property": ["r²SCAN single point with independent-particle optics (10 atoms, 384 k-points, 192-point k-mesh for the optics, 107 bands, k·p interpolation between the k-points): 86 s on 4 vCPUs (Intel Xeon)."]}}